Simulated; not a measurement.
{"material": "amorphous AlPO₄ on monolayer MoS₂", "family": "amorphous insulators on monolayer channels", "design": {"channel": "MoS2", "host": "P", "guest": "Al", "share": 0.5, "nitrogen": 0}, "what": "one periodic stack of amorphous AlPO₄ and monolayer MoS₂, with two interfaces", "formula": "Al21Mo12H8O88P21S24", "method": "A stack is periodic, with one perfect trigonal prismatic sheet of 12 formula units between the two faces of a film of the insulator. The film was melted and quenched alone by the learned potential PET-MAD, with every mass set to 25 u, and four hydrogens on each face, which extra anions balance (two H₂O in an oxide). Restraints kept it within 21 Å, the anions apart, and each hydrogen on an anion near its face. That potential, with D3's dispersion, laid the sheet on the film and set the stack's height. Then r²SCAN+rVV10 relaxed its atoms for up to about eight steps at Γ, and r²SCAN at one other k-point lined up the sheet and the film's middle by the potentials at their atoms. The insulator's edges are medians over 6 cells of the glass alone, which PET-MAD quenched and r²SCAN relaxed. They are from PBE0 with 1/ε∞ of exact exchange, in one snapshot of PET-MAD's zero-point and 300 K vibrations. The sheet is cut from the 2H crystal, as r²SCAN+rVV10 relaxes that. Its edges are the free sheet's in HSE06, each moved as spin–orbit coupling moves r²SCAN's. The code is our DFT code, but for the crystal, the spin–orbit shifts and the glass's ε∞, which are VASP's.", "check_against_measurements": {"summary": "This method failed its check, against 20 barriers for holes by photoemission on MoS₂ and WS₂ of one or more layers. A change of insulator was 1.31 eV off (root mean square), where 0.5 was allowed and predicting no change gives 1.28. The values were 1.0 eV off, and the worst, one each of TiO₂ and ZnO, 2.5 eV. Three changes of channel on silica were 0.95 eV off, against 0.57. Six conduction edges by internal photoemission were from 0.4 eV too low to 1.4 eV too high. These figures are from before hydrogen was tethered to the anions in the melt. The channel's gap, which the barrier for electrons subtracts, is unchecked, as are the density, the permittivity and the bonds.", "properties": {}}, "caveats": ["The barriers rest on the dipoles of the film's faces, which the potential and the assumed amount of hydrogen set, and the standard errors leave that out. The potential feels no long-range field, and nothing keeps a film unpolarised. So a stack's barriers are for the film's middle, between faces whose own can differ by 2 eV. An insulator that is grown on a sheet may meet it quite differently, and its screening of the sheet's gap isn't included.", "A stack has a gap if r²SCAN gives it over 0.3 eV at its one k-point. The others are averaged in, and the mean is unsound if they are the majority.", "By our own rule, a cell is partly crystallised if its cations' strongest Bragg peak is over half a perfect crystal's. Glassy ones have 0.15 to 0.4 of it, and some lie between.", "The hybrid's gaps of these glasses can miss those of real films by about 2 eV either way. Silica's is 9.9 eV against a measured 8.9 (Afanas'ev and Stesmans, 2000).", "The quick quench leaves defects in some films, such as molecules of water, or silicon with under four anions."], "against_photoemission": "This very pair wasn't compared. In the check's Al₂O₃ on monolayer MoS₂, the insulator's conduction edge over the channel's valence edge is 0.31 eV above one group's measured value, and the barrier for holes is 0.61 eV below one group's measured value. In the check's Al₂O₃ on multilayer MoS₂, the barrier for holes is within 0.1 eV of the median of 2 series of measurements (whose values span 0.0 eV). In the check's Al₀.₅₇Hf₀.₄₃O₁.₇₂ on multilayer MoS₂, the barrier for holes is 0.18 eV below one group's measured value. In the check's Al₀.₇₁Hf₀.₂₉O₁.₆₅ on multilayer MoS₂, the barrier for holes is 0.25 eV below one group's measured value. This design may miss by another amount.", "this_stack": {"electron_barrier_ev": 2.843, "hole_barrier_ev": 4.13, "r2scan_gap_at_one_k_point_ev": 2.119}, "mean_of_all_stacks": {"electron_barrier_ev": 3.181, "hole_barrier_ev": 3.795, "percent_with_a_gap": 75.0}, "partly_crystallised": false, "strongest_bragg_peak_of_the_cations": 0.211, "closest_pair_across_without_hydrogen": {"atoms": "S–O", "angstrom": 2.91}, "hydrogens_on_no_anion": 0, "oxygens_with_two_or_more_hydrogens": 1, "quench_ps": 14.7, "structure_from_learned_potential": {"lattice_angstrom": [[11.0, 0.0, 0.0], [-5.5, 9.526, 0.0], [0.0, 0.0, 26.076]], "sites_fractional": [["Mo", 0.1518, 0.6611, 0.0537], ["S", 0.819, 0.3275, 0.995], ["S", 0.8196, 0.3277, 0.114], ["Mo", 0.3182, 0.9944, 0.0531], ["S", 0.9849, 0.6604, 0.9943], ["S", 0.9859, 0.6617, 0.1137], ["Mo", 0.1525, 0.1602, 0.0535], ["S", 0.819, 0.8274, 0.9945], ["S", 0.8192, 0.8273, 0.1139], ["Mo", 0.32, 0.4936, 0.054], ["S", 0.9854, 0.1603, 0.9946], ["S", 0.9866, 0.1604, 0.1136], ["Mo", 0.4849, 0.8267, 0.0544], ["S", 0.1536, 0.4941, 0.9947], ["S", 0.1533, 0.4949, 0.1137], ["Mo", 0.4865, 0.3276, 0.0538], ["S", 0.1513, 0.9936, 0.9938], ["S", 0.1519, 0.994, 0.1131], ["Mo", 0.6531, 0.6605, 0.0542], ["S", 0.32, 0.3274, 0.9942], ["S", 0.3193, 0.3263, 0.1129], ["Mo", 0.8196, 0.9934, 0.0544], ["S", 0.4862, 0.6607, 0.9945], ["S", 0.4861, 0.6605, 0.114], ["Mo", 0.6526, 0.1607, 0.0545], ["S", 0.3192, 0.8272, 0.9939], ["S", 0.3171, 0.829, 0.1126], ["Mo", 0.8194, 0.4945, 0.0544], ["S", 0.4872, 0.1617, 0.9942], ["S", 0.4849, 0.1603, 0.1135], ["Mo", 0.9851, 0.8271, 0.0538], ["S", 0.6537, 0.4941, 0.9946], ["S", 0.6526, 0.4939, 0.1139], ["Mo", 0.9861, 0.327, 0.0543], ["S", 0.6528, 0.9936, 0.9955], ["S", 0.6522, 0.9935, 0.1141], ["Al", 0.8824, 0.6373, 0.4855], ["O", 0.7627, 0.1666, 0.5263], ["O", 0.2931, 0.5542, 0.2357], ["P", 0.5249, 0.51, 0.4207], ["O", 0.6637, 0.7997, 0.2605], ["O", 0.5794, 0.6601, 0.4403], ["O", 0.8293, 0.7912, 0.3266], ["O", 0.7404, 0.5863, 0.7825], ["Al", 0.8547, 0.9053, 0.6583], ["Al", 0.1591, 0.837, 0.5189], ["O", 0.3352, 0.8514, 0.5117], ["O", 0.5141, 0.8556, 0.8116], ["Al", 0.7528, 0.0201, 0.5648], ["P", 0.8073, 0.8664, 0.28], ["O", 0.1106, 0.7805, 0.307], ["O", 0.0143, 0.079, 0.6639], ["O", 0.2867, 0.4353, 0.3173], ["P", 0.0561, 0.1742, 0.617], ["Al", 0.2702, 0.31, 0.3635], ["O", 0.403, 0.1406, 0.7166], ["P", 0.379, 0.0525, 0.6688], ["Al", 0.063, 0.5537, 0.5498], ["P", 0.9349, 0.4257, 0.3481], ["O", 0.0891, 0.0995, 0.4607], ["O", 0.5482, 0.3413, 0.801], ["O", 0.2903, 0.1497, 0.4072], ["O", 0.2968, 0.6548, 0.7843], ["O", 0.3593, 0.0131, 0.3432], ["O", 0.5608, 0.4246, 0.4615], ["O", 0.2161, 0.5397, 0.5625], ["O", 0.8069, 0.4364, 0.3582], ["O", 0.212, 0.4227, 0.8285], ["O", 0.9707, 0.803, 0.5152], ["O", 0.9479, 0.8633, 0.6105], ["P", 0.4579, 0.7393, 0.7702], ["O", 0.9167, 0.4901, 0.593], ["O", 0.6028, 0.4963, 0.3753], ["O", 0.9164, 0.6384, 0.241], ["O", 0.6942, 0.2513, 0.739], ["O", 0.8849, 0.2035, 0.4434], ["O", 0.825, 0.92, 0.4204], ["O", 0.7849, 0.4373, 0.8451], ["P", 0.6358, 0.5404, 0.639], ["P", 0.2472, 0.4096, 0.2612], ["O", 0.9394, 0.4485, 0.6845], ["O", 0.2396, 0.7564, 0.4012], ["O", 0.7272, 0.9585, 0.6353], ["P", 0.4755, 0.8648, 0.5181], ["O", 0.0777, 0.1989, 0.3664], ["O", 0.0384, 0.4896, 0.7967], ["P", 0.7749, 0.1742, 0.7532], ["Al", 0.6814, 0.8352, 0.4645], ["O", 0.4005, 0.1588, 0.6238], ["Al", 0.9599, 0.1072, 0.4217], ["O", 0.2195, 0.9602, 0.4679], ["O", 0.1266, 0.7342, 0.5761], ["P", 0.3178, 0.7111, 0.2434], ["O", 0.0891, 0.3046, 0.258], ["O", 0.5616, 0.9524, 0.563], ["Al", 0.8989, 0.3706, 0.8382], ["O", 0.4664, 0.0533, 0.805], ["O", 0.3902, 0.4721, 0.5243], ["O", 0.0866, 0.32, 0.634], ["P", 0.3235, 0.5629, 0.5213], ["O", 0.5457, 0.2269, 0.3889], ["O", 0.5777, 0.0284, 0.8819], ["O", 0.8397, 0.6455, 0.4228], ["O", 0.0382, 0.4733, 0.3924], ["O", 0.7854, 0.8183, 0.7146], ["O", 0.3161, 0.8482, 0.8659], ["O", 0.5361, 0.4356, 0.6009], ["O", 0.5637, 0.9007, 0.4686], ["O", 0.2305, 0.9312, 0.6661], ["Al", 0.5272, 0.1982, 0.7653], ["O", 0.4176, 0.8049, 0.2057], ["O", 0.9882, 0.6841, 0.6631], ["O", 0.0618, 0.9249, 0.3931], ["O", 0.3394, 0.7511, 0.2998], ["O", 0.4704, 0.7853, 0.7147], ["O", 0.1805, 0.4426, 0.7321], ["O", 0.195, 0.0832, 0.239], ["O", 0.9208, 0.8776, 0.2384], ["O", 0.7438, 0.4865, 0.6541], ["P", 0.4039, 0.1575, 0.364], ["O", 0.5299, 0.6543, 0.7789], ["O", 0.2113, 0.9924, 0.5667], ["P", 0.3047, 0.1481, 0.5765], ["Al", 0.8255, 0.7689, 0.5577], ["P", 0.8491, 0.2791, 0.4865], ["O", 0.0541, 0.6391, 0.4871], ["Al", 0.5986, 0.9406, 0.6807], ["Al", 0.0907, 0.8305, 0.6217], ["P", 0.1766, 0.4957, 0.7853], ["O", 0.1591, 0.6763, 0.2297], ["O", 0.8088, 0.2013, 0.8106], ["Al", 0.6703, 0.6609, 0.7401], ["O", 0.3665, 0.4315, 0.4122], ["Al", 0.6863, 0.4043, 0.409], ["O", 0.5713, 0.537, 0.691], ["P", 0.0401, 0.6583, 0.2693], ["O", 0.6258, 0.5221, 0.8703], ["O", 0.8721, 0.0246, 0.295], ["O", 0.9111, 0.2217, 0.7246], ["O", 0.4026, 0.2395, 0.5356], ["O", 0.3712, 0.2459, 0.3275], ["Al", 0.5362, 0.4393, 0.531], ["P", 0.1567, 0.0232, 0.4349], ["O", 0.2627, 0.564, 0.469], ["Al", 0.15, 0.6083, 0.4355], ["Al", 0.9829, 0.1959, 0.3088], ["Al", 0.0348, 0.3629, 0.6904], ["Al", 0.877, 0.7992, 0.3895], ["O", 0.9484, 0.1162, 0.5746], ["Al", 0.2677, 0.8255, 0.3425], ["O", 0.9845, 0.3916, 0.511], ["O", 0.4544, 0.713, 0.5323], ["P", 0.9041, 0.5322, 0.6475], ["O", 0.7328, 0.5866, 0.5283], ["O", 0.7724, 0.3541, 0.4621], ["O", 0.8927, 0.278, 0.3309], ["O", 0.7536, 0.8719, 0.5287], ["O", 0.4915, 0.0118, 0.6623], ["P", 0.4526, 0.9436, 0.8437], ["P", 0.6769, 0.471, 0.8229], ["O", 0.2071, 0.2068, 0.5957], ["O", 0.3253, 0.3523, 0.2294], ["O", 0.0153, 0.5207, 0.2996], ["O", 0.6811, 0.0211, 0.739], ["O", 0.0034, 0.3685, 0.8874], ["O", 0.7044, 0.6877, 0.6166], ["H", 0.9127, 0.7838, 0.234], ["H", 0.0945, 0.0127, 0.2367], ["H", 0.2318, 0.0534, 0.2667], ["H", 0.2767, 0.2458, 0.2313], ["H", 0.5682, 0.9823, 0.9147], ["H", 0.14, 0.3958, 0.8577], ["H", 0.5543, 0.5451, 0.8612], ["H", 0.9713, 0.3025, 0.9153]]}, "structure_after_r2scan": {"lattice_angstrom": [[11.0, 0.0, 0.0], [-5.5, 9.526, 0.0], [0.0, 0.0, 26.076]], "sites_fractional": [["Mo", 0.1063, 0.6593, 0.0541], ["S", 0.7733, 0.3254, 0.994], ["S", 0.7736, 0.3256, 0.114], ["Mo", 0.2732, 0.9921, 0.0536], ["S", 0.9397, 0.6585, 0.9939], ["S", 0.9395, 0.6591, 0.1139], ["Mo", 0.1064, 0.1584, 0.0533], ["S", 0.7729, 0.825, 0.9939], ["S", 0.7729, 0.8249, 0.1139], ["Mo", 0.2735, 0.492, 0.0536], ["S", 0.9393, 0.1587, 0.9939], ["S", 0.9403, 0.1584, 0.1137], ["Mo", 0.4384, 0.824, 0.0544], ["S", 0.1071, 0.4935, 0.9946], ["S", 0.107, 0.4922, 0.114], ["Mo", 0.4399, 0.3252, 0.0537], ["S", 0.1064, 0.9913, 0.9937], ["S", 0.1063, 0.9921, 0.1136], ["Mo", 0.6064, 0.6585, 0.0538], ["S", 0.2735, 0.3256, 0.9934], ["S", 0.2723, 0.3245, 0.1128], ["Mo", 0.7733, 0.9914, 0.054], ["S", 0.4397, 0.6588, 0.9938], ["S", 0.4399, 0.6574, 0.1136], ["Mo", 0.6066, 0.1591, 0.0542], ["S", 0.2729, 0.825, 0.9941], ["S", 0.2722, 0.8261, 0.1136], ["Mo", 0.7733, 0.4921, 0.054], ["S", 0.4404, 0.1587, 0.9938], ["S", 0.4396, 0.1588, 0.1139], ["Mo", 0.9394, 0.8251, 0.0537], ["S", 0.6067, 0.4919, 0.9942], ["S", 0.6062, 0.4918, 0.1139], ["Mo", 0.94, 0.3256, 0.054], ["S", 0.6052, 0.9907, 0.9955], ["S", 0.6064, 0.9915, 0.114], ["Al", 0.8974, 0.6411, 0.4848], ["O", 0.7761, 0.1663, 0.5267], ["O", 0.3001, 0.5563, 0.2348], ["P", 0.5393, 0.5109, 0.4202], ["O", 0.6528, 0.7975, 0.2711], ["O", 0.5942, 0.6607, 0.4405], ["O", 0.8385, 0.7916, 0.3272], ["O", 0.7564, 0.5832, 0.7805], ["Al", 0.8709, 0.9089, 0.6583], ["Al", 0.1736, 0.8387, 0.5183], ["O", 0.3498, 0.8536, 0.5116], ["O", 0.5321, 0.8563, 0.8108], ["Al", 0.7668, 0.0206, 0.5647], ["P", 0.8024, 0.8631, 0.2828], ["O", 0.1175, 0.7807, 0.3082], ["O", 0.03, 0.0824, 0.6635], ["O", 0.2965, 0.4377, 0.3166], ["P", 0.0706, 0.1771, 0.6166], ["Al", 0.2835, 0.313, 0.3623], ["O", 0.4173, 0.1436, 0.7164], ["P", 0.3924, 0.0542, 0.669], ["Al", 0.076, 0.5553, 0.5494], ["P", 0.9475, 0.424, 0.3487], ["O", 0.1023, 0.1017, 0.4605], ["O", 0.5644, 0.3409, 0.802], ["O", 0.3032, 0.152, 0.4069], ["O", 0.3147, 0.6526, 0.7841], ["O", 0.3678, 0.0139, 0.3424], ["O", 0.5727, 0.4238, 0.4613], ["O", 0.2291, 0.5408, 0.562], ["O", 0.8185, 0.433, 0.3593], ["O", 0.23, 0.4189, 0.8274], ["O", 0.9858, 0.8053, 0.5153], ["O", 0.9621, 0.8668, 0.6099], ["P", 0.4755, 0.7393, 0.77], ["O", 0.9309, 0.4922, 0.5931], ["O", 0.618, 0.4961, 0.3754], ["O", 0.9187, 0.6358, 0.2447], ["O", 0.7062, 0.2508, 0.7377], ["O", 0.8995, 0.2041, 0.444], ["O", 0.8399, 0.9227, 0.4206], ["O", 0.8044, 0.4368, 0.8429], ["P", 0.6509, 0.5416, 0.6385], ["P", 0.2554, 0.4127, 0.2604], ["O", 0.9588, 0.4557, 0.6847], ["O", 0.253, 0.7586, 0.4008], ["O", 0.742, 0.9594, 0.6348], ["P", 0.4897, 0.8661, 0.5181], ["O", 0.0918, 0.1997, 0.3657], ["O", 0.0569, 0.4888, 0.7968], ["P", 0.7883, 0.175, 0.7514], ["Al", 0.6955, 0.8366, 0.4638], ["O", 0.4141, 0.1602, 0.6236], ["Al", 0.9743, 0.1095, 0.4207], ["O", 0.2332, 0.9636, 0.4681], ["O", 0.1407, 0.736, 0.5757], ["P", 0.322, 0.7126, 0.2422], ["O", 0.0973, 0.3093, 0.2573], ["O", 0.575, 0.9529, 0.5633], ["Al", 0.9168, 0.3684, 0.8378], ["O", 0.4793, 0.0496, 0.8033], ["O", 0.4033, 0.4732, 0.5242], ["O", 0.1013, 0.3231, 0.6332], ["P", 0.3366, 0.564, 0.5209], ["O", 0.5566, 0.2231, 0.3889], ["O", 0.5979, 0.0326, 0.8797], ["O", 0.8568, 0.6505, 0.4224], ["O", 0.0504, 0.4728, 0.3934], ["O", 0.8014, 0.8184, 0.7138], ["O", 0.3359, 0.8474, 0.8662], ["O", 0.5521, 0.4358, 0.6002], ["O", 0.5782, 0.9023, 0.4688], ["O", 0.2434, 0.9337, 0.6659], ["Al", 0.5405, 0.1978, 0.7657], ["O", 0.418, 0.8077, 0.204], ["O", 0.002, 0.6885, 0.6621], ["O", 0.0764, 0.9272, 0.3928], ["O", 0.3455, 0.7511, 0.2988], ["O", 0.4859, 0.7844, 0.7144], ["O", 0.1964, 0.4408, 0.7315], ["O", 0.1611, 0.0865, 0.2578], ["O", 0.9, 0.8651, 0.2368], ["O", 0.7591, 0.4887, 0.6545], ["P", 0.4156, 0.1585, 0.3635], ["O", 0.5481, 0.6548, 0.7785], ["O", 0.2247, 0.9935, 0.5669], ["P", 0.3186, 0.1494, 0.5763], ["Al", 0.8398, 0.7708, 0.5574], ["P", 0.8615, 0.2786, 0.4866], ["O", 0.0688, 0.6414, 0.4867], ["Al", 0.6113, 0.9401, 0.68], ["Al", 0.1055, 0.8346, 0.6206], ["P", 0.1941, 0.4934, 0.7851], ["O", 0.1621, 0.6757, 0.2303], ["O", 0.8254, 0.2018, 0.8083], ["Al", 0.6872, 0.661, 0.7396], ["O", 0.3811, 0.4346, 0.4111], ["Al", 0.6956, 0.3984, 0.409], ["O", 0.5856, 0.5388, 0.6902], ["P", 0.0456, 0.6576, 0.2707], ["O", 0.6529, 0.5274, 0.87], ["O", 0.8744, 0.0228, 0.2966], ["O", 0.9222, 0.2226, 0.7211], ["O", 0.4156, 0.2399, 0.5351], ["O", 0.3877, 0.2513, 0.3277], ["Al", 0.5497, 0.4402, 0.5305], ["P", 0.1703, 0.026, 0.4346], ["O", 0.2761, 0.5652, 0.4686], ["Al", 0.164, 0.6104, 0.4349], ["Al", 0.9957, 0.1933, 0.3074], ["Al", 0.0508, 0.3663, 0.69], ["Al", 0.8917, 0.8023, 0.389], ["O", 0.9631, 0.1184, 0.5742], ["Al", 0.2771, 0.8267, 0.3419], ["O", 0.9955, 0.3929, 0.5112], ["O", 0.4676, 0.7139, 0.5322], ["P", 0.9197, 0.5361, 0.6474], ["O", 0.747, 0.5886, 0.5275], ["O", 0.7816, 0.3495, 0.4623], ["O", 0.9083, 0.2775, 0.3316], ["O", 0.7675, 0.8732, 0.5284], ["O", 0.5034, 0.0117, 0.6626], ["P", 0.4707, 0.9443, 0.8432], ["P", 0.6959, 0.4712, 0.8222], ["O", 0.2213, 0.2086, 0.5952], ["O", 0.3331, 0.353, 0.2293], ["O", 0.0268, 0.5216, 0.301], ["O", 0.6955, 0.0213, 0.7377], ["O", 0.0196, 0.3572, 0.8853], ["O", 0.7194, 0.688, 0.6155], ["H", 0.8974, 0.7735, 0.2349], ["H", 0.074, 0.0106, 0.2427], ["H", 0.202, 0.037, 0.2745], ["H", 0.2838, 0.249, 0.2336], ["H", 0.5858, 0.9985, 0.9151], ["H", 0.1566, 0.3877, 0.8565], ["H", 0.5797, 0.5494, 0.8633], ["H", 0.9876, 0.2931, 0.9138]]}, "definitions": "The barrier for holes is the channel's valence edge less the insulator's, and that for electrons is the insulator's conduction edge less the channel's. By our own rule, the glass's valence edge passes over one filled level for every 20 anions, which in oxides usually puts it 0.2 to 0.7 eV under the highest, and with nitrogen can put it further. Its conduction edge passes over up to as many empty levels that are spread over fewer than ten atoms.", "run_times": ["r²SCAN and HSE06 on the channel in our DFT code, 2 runs (3 to 12 atoms): 8 to 30 s each on 16 vCPUs (AMD EPYC, Intel Xeon).", "melt, quench and vibrations of the glass with PET-MAD, 6 runs (114 atoms): 1,860 to 2,666 s each on 4 vCPUs (AMD EPYC, Intel Xeon).", "r²SCAN relaxation of the glass in our DFT code, 6 runs (114 atoms): 264 to 468 s each on 16 vCPUs (AMD EPYC, Intel Xeon).", "levels of the glass in our DFT code, once with HSE06 and twice with dielectric-dependent PBE0, 6 runs (114 atoms): 201 to 422 s each on 16 vCPUs (AMD EPYC).", "melt and quench of the film with PET-MAD, 16 runs (138 atoms): 1,365 to 2,712 s each on 4 vCPUs (AMD EPYC, Intel Xeon).", "relaxation of the sheet on the film with PET-MAD and D3, 16 runs (174 atoms): 286 to 828 s each on 4 vCPUs (AMD EPYC, Intel Xeon).", "r²SCAN+rVV10 relaxation of the stack in our DFT code, 16 runs (174 atoms): 56 to 280 s each on 16 vCPUs (AMD EPYC, Intel Xeon)."]}